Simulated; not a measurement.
{"film": "NbSi2", "face": "NbSi₂(10-12)", "precursor": "NbCp(CO)4", "co_reactants": ["Si2H6"], "abbreviations": {"CpH": "cyclopentadiene, C5H6", "Cp": "cyclopentadienyl, C5H5"}, "about": "A calculated cycle of thermal atomic layer deposition (ALD), in growth on one face of the film itself, so it says nothing of nucleation on another material. Its values are calculated, and use a measurement only where they say so. The precursor and the process may never have been tried, and volatility wasn't calculated. * marks an adsorbed species, (g) a gas and (s) a solid. Formulas show which atoms are joined, and no multiple bonds.", "caveat": "In rev-vdW-DF2's tests of this slab with Cl, CO and an adatom, a finer k-mesh than the energies' moved an energy of adsorption by up to 0.006 eV (0.5%), a wider cell (where the site was the same) by 0.01 eV (1.0%), and more held layers by 0.03 eV (2.5%), where the percentages are of those energies' mean size.", "series": ["Thermal ALD on NbSi₂(10-12) with Si2H6, in which the metal's precursor changes", "Thermal ALD on NbSi₂(10-12) from NbCp(CO)4, in which the co-reactant changes", "Thermal ALD from NbCp(CO)4 and Si2H6, in which the film or its face changes"], "conditions": "NbCp(CO)4 at 10 Pa for 2 s, then Si2H6 at 100 Pa for 10 s, each followed by 5 s in vacuum.", "method": {"slab": "The slab was cut from the crystal at rev-vdW-DF2's lattice (a = 4.810, c = 6.607 Å), and is 7.6 Å thick, with its lowest 52% of atoms held and Si outermost. In rev-vdW-DF2 it had the lowest surface energy, by only 1 to 3%, of 24 endings of 6 low-index faces that aren't polar, each in its smallest cell, at chemical potentials midway between those of the film's equilibria with its two neighbouring solids.", "dft": "Plane-wave PAW DFT in our DFT code. Each adsorbed fragment and each step was calculated alone on a slab about 11 to 14 Å wide. Learned potentials proposed poses and paths, and rev-vdW-DF2 gave the structures and the adsorbates' harmonic vibrations. r²SCAN+rVV10, optB88-vdW and RPBE are single points on those. optB88-vdW is close kin to rev-vdW-DF2, so their agreement shows little. RPBE has no dispersion, and can leave a molecule unbound on those structures, which acts as a false barrier to its landing, so its kinetics means little for bulky precursors.", "network": "The steps were listed by rule: the loss of each ligand, the scissions of small fragments, chosen transfers of H and of ligands, and the ways to volatile products. A step outside that list may be faster. A metal complex or silane that any of our cycles doses is taken only in the pose in which it lands, even where a step makes it on the face. Some have a form that is lower by 0.2 to about 2 eV, so such a step can be far too slow. A larger ligand breaks down only by the one or two routes that a rough search with the learned potential PET-MAD found easiest, and takes H in one order. That choice matters: for one Ru precursor, adding other cycles' carbon fragments cut the growth 7 to 600 times, and the precursor's own deposition thousands of times.", "rates": "Harmonic transition-state theory, on the adsorbates' own modes less a saddle's lowest, with those under 50 cm⁻¹ raised to that, and ideal gases with their full entropy. There's no tunnelling, and equivalent paths count once. Diffusion and a molecule's landing in its adsorbed state are assumed to have no barrier. An atom joins or leaves a solid, with no barrier, as a bare adatom. On a flat face a lone one usually lies well above the solid, so the last ligand may leave more easily at a real step or island. A metal atom can also do so with one of the face's O, as at a kink, and in a further run with one halogen. Either can give etching, which may or may not be real. Where DFT's layers of a compound film's own elements, or of Al or Zn, gather into islands, atoms also pass straight between those and the solids, which can speed etching as well as growth, though a step's values are a lone adatom's. Other atoms first have to leave theirs.", "simulation": "Our own mean-field rate equations, with 15 sites a nm² and nothing fitted to measurements, ran from the clean face for up to 100 cycles. Residues can go on building up for thousands, so even a growth that isn't marked as still changing may later fall, or stop. By-products never return, one with a metal, Si or B but no C or H leaves no faster than its vapour pressure in that functional allows (where it isn't also a reactant, and the calculated solids and 100 Pa of O2 can make it up; RPBE's is often many powers of ten above the others', and can give false etching), and the face keeps its structure. In a cycle, residues stay on top and block the face, and a solid that their chemical potentials favour is only noted. The precursor was also run by itself, on the steps that all its cycles on this face share, and once more with its metal's carbides, nitrides, oxides and phosphides free to grow and one atomic layer of the film within reach. Any carbon of its own can also become graphite, with no barrier, in a third such run, and in no other. In those three its own O, and its N except on a nitride, are crowded as its other fragments are. No other solid has a surface of its own, so the model can miss the growth of an oxide that ends a real window. The cycles ended sooner only where they repeated exactly, or were very slow to integrate. Any others are marked as still changing if their deposit varied by over 5% plus 0.005 atoms a nm² in the last 30, unless they swing. A swing's mean can depend on the time steps. The metal and each calculated compound of the film's two elements can grow, with no barrier to nucleation or to mixing, though a bare metal atom reaches a compound only through its pure solid, and one atomic layer of the earlier film can react in each cycle, or in the whole of a reactant's run by itself. Many windows rest on that depth. Si or B that nothing takes up stays adsorbed, so its dose limits itself by assumption. Bare foreign adatoms that are under 1e-20 a site name no solid, unless the face also holds islands of them, or bare carbon chains.", "crowding": "A fragment's binding weakens as in DFT's layers of it, or of one with the same two or more atoms other than H, and steeply beyond the densest, which a small cell can make too sharp for a large ligand. Any other, and NH3, is raised by the layer's spreading pressure times its van der Waals footprint, and if it's volatile by at most its binding. Any attraction in DFT's layers is left out, unless single atoms gather into islands. A gas with a calculated vapour pressure counts as volatile above 1e-4 Pa, a sharp switch that can itself start or stop the growth. Only this cycle's own layers lend their curves, so another cycle on this face may crowd the same fragment differently. A molecule that may lie on top of the layer takes almost no room, so one that evaporates slowly can pile up past a layer. A metal complex's saddle is raised as its reactants are, and any other by the mean of its two sides. There are no hydrogen bonds between unlike species, so NH3 and H2O are hindered too much. In 5678 of our rev-vdW-DF2 calculations of a fragment or a saddle in a layer of another, made after this rule was chosen, the mean rise was 0.52 eV, and 0.80 eV by this rule, whose mean error was 0.50 eV (77% of the rises' mean size). 40% of those layers were of O, CO, Cl or F, and 75% on pure metals. A full layer can jam, since a step's products need their whole size in it, which can give a false lack of growth. Growth can be very sensitive to those sizes: making one residue 7% smaller cut one cycle's a hundredfold, and giving fragments that differ only in H their own sizes, in place of one, moved some onsets by over 200 K, in several functionals alike. The model also assumes that H crowds only H, that bare metal atoms crowd only each other, that a co-reactant's own O, N, halogen, Si, B, Al or Zn species crowd only each other (but for O beside a halide or oxide precursor), and that all the rest crowd each other. In DFT's layers those groups do crowd each other. The assumption stands in for a real layer's defects and for reactions on top of it, so the groups' amounts can add up to more than a real face holds. One further run has a single group. Where a layer was calculated in two cells, and its lone fragment binds more strongly in the wider one than in the narrower, that gain is left out, as is any smaller repulsion."}, "checks_against_measurements": ["This model missed our pass mark against published processes (70% of each outcome right, and temperatures within 50 K, better than guessing their median and 75% in order). So did an earlier version, whose cases guided its changes. It ran at its own doses, on flat faces, and is fitted to no case, but wasn't built blind to any. Growth counted, self-limited or not, at any temperature that the paper tried, unless one foreign solid stayed favoured. The figures are rev-vdW-DF2's. Its new cases are too few for a pass. Of 6 processes that grew the metal, it grew it in 3, but all of those are just old cases with one more dose. In 6 that grew an oxide or a nitride, it grew no metal, but nothing else either. For 7 precursors, its temperatures of decomposition were a mean 219 K from the published ones (42% of the absolute temperature; +162 K with its sign), or 120 K (23%; +40 K) if their carbon can become graphite, against 85 K for guessing their median. Many of the published ones are only upper bounds, and one is disputed. On the old cases, which are no test of the changes, it grew the metal in 19 of the 24 that did (RPBE in 4, and rev-vdW-DF2 in 2 if every adsorbate crowds every other), and wrongly in 3 of the 11 that didn't. It was off by 78 K (16%; +58 K) in 18 lowest reported temperatures of growth, against 47 K for guessing, and by 267 K (50%; +255 K) in 8 of decomposition, or 126 K (24%; +37 K) with graphite, against 86 K. Temperatures outside 50 to 650 °C count as those ends, and without graphite 9 of the 15 precursors didn't decompose below 650 °C. Most of the processes that grew the metal burn the ligands of Ru, Rh or Ir, and none confirms the model's growth from a chloride, or of a silicide or an aluminide.", "Against the tabulated enthalpies of 26 whole reactions of 12 precursors (halides, carbonyls and RuO₄), for each molecule of precursor, the mean absolute error was 1.57 eV (47% of the mean size) in rev-vdW-DF2, 1.59 (47%) in r²SCAN+rVV10, 1.94 (57%) in optB88-vdW and 1.76 (52%) in RPBE. Every one was too far uphill in every method, so the methods' spread doesn't show this error. VASP repeated three of them in all but RPBE, and was a further 0.05 to 0.36 eV uphill (2% to 13% of the error). In rev-vdW-DF2, 93 differences between them of over 0.3 eV (5.1 on average) were 15% off, and 95% had the right sign. So rev-vdW-DF2 missed our pass mark (0.5 eV and 15%). For 3 that burn two precursors' ligands, the mean absolute error was 5.53 eV (8.9% of the mean size) in rev-vdW-DF2, 4.46 (7.1%) in r²SCAN+rVV10, 5.67 (9.1%) in optB88-vdW and 4.88 (7.8%) in RPBE. So rev-vdW-DF2 missed our pass mark (the same).", "Against 15 barriers of small molecules on Ru, Rh, Ir and NiAl, derived from measurements (three are those of functionals that match molecular beams, one of them RPBE), the mean absolute error was 0.41 eV (46% of the mean size) in rev-vdW-DF2, 0.50 (55%) in r²SCAN+rVV10, 0.35 (39%) in optB88-vdW and 0.16 (18%) in RPBE. On average rev-vdW-DF2 put the 7 from the gas 0.56 eV (77%) too low, the 5 splittings on the surface 0.29 eV (31%) too low and the 3 recombinations 0.28 eV (22%) too high. In rev-vdW-DF2, 29 differences between them of over 0.2 eV (0.87 on average) were 58% off, and 86% had the right sign. So rev-vdW-DF2 missed our pass mark (0.2 eV and 25%, with differences under 50% off and 85% right in sign). RPBE met it. Trends between faces are barely tested. No measured case had a halogen, a precursor or a large ligand, or was on Mo or a silicide.", "Against 9 binding energies of H, O and small molecules on Ru, Rh and Ir, derived from measurements, the mean absolute error was 0.33 eV (29% of the mean size) in rev-vdW-DF2, 0.49 (43%) in r²SCAN+rVV10, 0.33 (29%) in optB88-vdW and 0.29 (25%) in RPBE. In rev-vdW-DF2, all of them were too strong. RPBE's error is mostly that of NH₃ and two alkanes, which it binds too weakly or not at all. In rev-vdW-DF2, 7 differences between them of over 0.2 eV (0.61 on average) were 25% off, and 100% had the right sign. So rev-vdW-DF2 missed our pass mark (0.2 eV and 25%, with differences under 50% off and 85% right in sign). Trends between faces are barely tested. No measured case had a halogen, a precursor or a large ligand, or was on Mo or a compound."], "this_network": {"fragments": 84, "steps": {"with a saddle": 113, "with no saddle on their lowest proposed path": 2, "with an estimated top": 2}, "layers": 16}, "how_steps_are_given": "Each functional's list is the reaction energy and the barrier (electronic, in eV), and log10 of the rate constant per second at 200, 300 and 400 °C. All are for the bare face, and count from reactants that lie apart, so crowding changes them. A rate is the constant times each reactant's coverage, and a landing's is for one site at its dose's pressure. The bonds and the prefactor are rev-vdW-DF2's, and the prefactor goes with the electronic barrier at 300 °C. The lists of fastest steps rank only scissions, chosen transfers and desorption, and not additions or most other reverse steps, which may be faster.", "cycle": {"simulation": "rev-vdW-DF2's at 400 °C", "outcome": "no growth of NbSi2, with solid SiC favoured", "route": "A closed route for one unit of film, which doesn't run at any useful rate. It's pieced together from the commonest steps in any of that simulation's cycles, with a preference for taking up a co-reactant and for ordinary by-products.", "net": {"reaction": "NbCp(CO)4(g) + Si2H6(g) → NbSi2(s) + 5/3 CH3CCH(g) + 4 CO(g) + 13/6 H2(g)", "electronic energy, and free energy at 200, 300 and 400 °C with each gas at 1 bar, in eV": {"rev-vdW-DF2": [4.0, -0.14, -0.94, -1.73], "r²SCAN+rVV10": [4.22, 0.08, -0.72, -1.51], "optB88-vdW": [4.27, 0.13, -0.67, -1.46], "RPBE": [3.52, -0.62, -1.42, -2.21]}, "agreement": "The functionals agree on the sign at 300 °C, where they differ by up to 0.75 eV, or 80% of its mean size.", "by_other_methods": {"about": "Enthalpy at 298 K, partly from measurement. The gases and the solid's free atoms are in each method, in Gaussians, with rev-vdW-DF2's vibrations. The atoms condense by their elements' measured enthalpies of sublimation (CRC Handbook, 2000), and a compound forms from its elements in rev-vdW-DF2. It has no spin–orbit coupling, whose lowering of a heavy atom would put deposition further downhill. No rate or simulation uses it. Against the tabulated enthalpies of 12 reductions of gaseous halides and oxides by H₂, the mean absolute error was 0.46 eV (20% of the mean size) in ωB97M-V, 0.55 (23%) in ωB97M(2) and 0.35 (15%) in CCSD(T). So ωB97M-V missed our pass mark (0.5 eV and 15%). On the 26 reactions by which the slabs' methods were checked, the mean absolute error was 0.72 eV (21% of the mean size) in ωB97M-V, 0.85 (25%) in ωB97M(2) and 0.32 (9.4%) in CCSD(T). On the 3 that burn ligands, the mean absolute error was 1.68 eV (2.7% of the mean size) in ωB97M-V, 1.68 (2.7%) in ωB97M(2) and 0.32 (2.1%) in CCSD(T) (on the 1 that gave a value). No scored case had Rh or Ir.", "enthalpy_at_25_°C_eV": {"CCSD(T)": 1.84, "ωB97M-V": 1.61, "ωB97M(2)": 2.2}}}, "doses": [{"dose": "NbCp(CO)4", "sum": "NbCp(CO)4(g) → Nb(cyclo[CCHCHCHCH])* + 4 CO(g) + 1/2 H2(g)", "steps": [{"step": "NbCp(CO)4(g) → NbCp(CO)4*", "rev-vdW-DF2": [-1.59, 0.0, 3.7, 3.6, 3.6], "r²SCAN+rVV10": [-1.74, 0.0, 3.7, 3.6, 3.6], "optB88-vdW": [-1.5, 0.0, 3.7, 3.6, 3.6], "RPBE": [0.58, 0.58, -9.5, -8.3, -7.4]}, {"step": "NbCp(CO)4* → NbCp(CO)3* + CO*", "rev-vdW-DF2": [-1.4, 0.34, 9.6, 10.2, 10.7], "r²SCAN+rVV10": [-1.46, 0.41, 8.8, 9.6, 10.1], "optB88-vdW": [-1.44, 0.34, 9.7, 10.3, 10.7], "RPBE": [-1.5, 0.34, 9.6, 10.2, 10.7], "bonds_at_the_saddle": "Nb–C 2.87 Å", "log10_prefactor": 13.2}, {"step": "NbCp(CO)3* → NbCp(CO)2* + CO*", "rev-vdW-DF2": [-0.62, 0.45, 8.9, 9.7, 10.2], "r²SCAN+rVV10": [-0.75, 0.46, 8.8, 9.6, 10.2], "optB88-vdW": [-0.55, 0.5, 8.3, 9.2, 9.8], "RPBE": [-0.55, 0.32, 10.3, 10.8, 11.2], "bonds_at_the_saddle": "Nb–O 3.18 Å", "log10_prefactor": 13.6}, {"step": "NbCp(CO)2* → NbCp(CO)* + CO*", "rev-vdW-DF2": [-0.51, 0.34, 9.1, 9.8, 10.2], "r²SCAN+rVV10": [-0.44, 0.44, 8.1, 8.9, 9.5], "optB88-vdW": [-0.52, 0.43, 8.1, 9.0, 9.5], "RPBE": [-0.46, 0.51, 7.4, 8.3, 9.0], "bonds_at_the_saddle": "Nb–C 2.37 Å", "log10_prefactor": 12.8}, {"step": "NbCp(CO)* → Nb(Cp)* + CO*", "note": "Its lowest proposed path had no saddle. Any further barrier is the height of a pose on that path over the lowest one.", "rev-vdW-DF2": [-0.18, 0.31, 10.2, 10.8, 11.3], "r²SCAN+rVV10": [-0.2, 0.31, 10.3, 10.9, 11.3], "optB88-vdW": [-0.08, 0.36, 9.7, 10.4, 10.9], "RPBE": [-0.82, 0.0, 13.0, 13.1, 13.1], "log10_prefactor": 13.6}, {"step": "Nb(Cp)* → Nb(cyclo[CCHCHCHCH])* + H*", "rev-vdW-DF2": [0.16, 1.55, -2.4, 0.1, 2.0], "r²SCAN+rVV10": [0.12, 1.67, -3.8, -1.0, 1.0], "optB88-vdW": [0.2, 1.66, -3.7, -0.9, 1.1], "RPBE": [0.36, 1.77, -4.8, -1.8, 0.3], "bonds_at_the_saddle": "C–H 1.71 Å", "log10_prefactor": 13.8}, {"step": "CO* → CO(g)", "times": "4", "rev-vdW-DF2": [1.41, 1.41, 1.3, 3.7, 5.4], "r²SCAN+rVV10": [1.46, 1.46, 0.8, 3.3, 5.1], "optB88-vdW": [1.37, 1.37, 1.7, 4.1, 5.8], "RPBE": [1.02, 1.02, 5.4, 7.2, 8.4], "log10_prefactor": 16.2}, {"step": "2 H* → H2*", "times": "1/2", "note": "Its top is the highest of several saddles.", "rev-vdW-DF2": [0.68, 1.35, -0.7, 1.9, 3.7], "r²SCAN+rVV10": [0.78, 1.51, -2.5, 0.4, 2.5], "optB88-vdW": [0.68, 1.31, -0.3, 2.2, 4.0], "RPBE": [0.61, 0.1, 2.6, 4.3], "bonds_at_the_saddle": "H–H 0.77 Å", "log10_prefactor": 13.7}, {"step": "H2* → H2(g)", "times": "1/2", "rev-vdW-DF2": [0.23, 0.23, 13.0, 13.1, 13.1], "r²SCAN+rVV10": [0.3, 0.3, 12.4, 12.8, 13.1], "optB88-vdW": [0.16, 0.16, 13.0, 13.1, 13.1], "RPBE": [0.02, 0.02, 13.0, 13.1, 13.1], "log10_prefactor": 15.1}]}, {"dose": "Si2H6", "sum": "Nb(cyclo[CCHCHCHCH])* + Si2H6(g) → NbSi2(s) + 5/3 CH3CCH(g) + 5/3 H2(g)", "steps": [{"step": "Nb(cyclo[CCHCHCHCH])* → Nb* + cyclo[CCHCHCHCH]*", "note": "Its top is the highest of several saddles.", "rev-vdW-DF2": [1.46, 2.76, -15.9, -10.8, -7.2], "r²SCAN+rVV10": [1.2, 2.89, -17.2, -11.9, -8.2], "optB88-vdW": [1.45, 2.73, -15.5, -10.5, -7.0], "RPBE": [1.72, 2.91, -17.4, -12.1, -8.3], "bonds_at_the_saddle": "Nb–C 3.70 Å", "log10_prefactor": 13.5}, {"step": "cyclo[CCHCHCHCH]* → cyclo[CCCHCHCH]* + H*", "rev-vdW-DF2": [-0.41, 1.01, 4.5, 6.0, 7.1], "r²SCAN+rVV10": [-0.51, 1.19, 2.6, 4.5, 5.8], "optB88-vdW": [-0.38, 1.08, 3.8, 5.5, 6.6], "RPBE": [-0.28, 1.09, 3.7, 5.3, 6.6], "bonds_at_the_saddle": "C–H 1.56 Å", "log10_prefactor": 15.0}, {"step": "cyclo[CCCHCHCH]* → CHCHCHCC*", "rev-vdW-DF2": [-0.07, 1.82, -4.8, -1.5, 0.8], "r²SCAN+rVV10": [0.08, 2.07, -7.4, -3.7, -1.0], "optB88-vdW": [-0.06, 1.74, -3.9, -0.8, 1.4], "RPBE": [0.18, 1.68, -3.2, -0.2, 1.9], "bonds_at_the_saddle": "C–C 2.32 Å", "log10_prefactor": 14.5}, {"step": "CHCHCHCC* → CHCC* + C2H2*", "rev-vdW-DF2": [0.37, 1.68, -3.7, -0.7, 1.5], "r²SCAN+rVV10": [0.25, 1.77, -4.7, -1.5, 0.8], "optB88-vdW": [0.29, 1.68, -3.8, -0.7, 1.4], "RPBE": [0.23, 1.63, -3.1, -0.2, 1.9], "bonds_at_the_saddle": "C–C 2.24 Å", "log10_prefactor": 14.1}, {"step": "Si2H6(g) → Si2H6*", "rev-vdW-DF2": [-0.98, 0.0, 5.0, 5.0, 4.9], "r²SCAN+rVV10": [-1.0, 0.0, 5.0, 5.0, 4.9], "optB88-vdW": [-0.82, 0.0, 5.0, 5.0, 4.9], "RPBE": [-0.14, 0.0, 2.7, 2.5, 2.5]}, {"step": "Si2H6* → SiH3SiH2* + H*, with no saddle by assumption", "note": "Many starts of Si2H6* fell apart as they relaxed on the learned potential PET-MAD, so the simulation lets it split and rejoin with no saddle, beside any path that has one. DFT didn't test that.", "reaction_energy_eV": {"rev-vdW-DF2": -1.02, "r²SCAN+rVV10": -1.2, "optB88-vdW": -0.77, "RPBE": -0.79}}, {"step": "SiH3SiH2* → SiH2* + SiH3*", "rev-vdW-DF2": [-0.34, 0.84, 4.1, 5.8, 6.9], "r²SCAN+rVV10": [-0.31, 0.93, 3.2, 5.0, 6.2], "optB88-vdW": [-0.48, 0.59, 6.8, 8.0, 8.8], "RPBE": [-0.38, 0.87, 3.8, 5.5, 6.6], "bonds_at_the_saddle": "Si–Si 3.87 Å", "log10_prefactor": 13.2}, {"step": "C2H2* → CHC* + H*", "rev-vdW-DF2": [-0.17, 0.88, 5.1, 6.5, 7.5], "r²SCAN+rVV10": [-0.12, 1.09, 2.9, 4.7, 5.9], "optB88-vdW": [-0.15, 0.97, 4.1, 5.7, 6.8], "RPBE": [0.01, 1.08, 3.0, 4.8, 6.0], "bonds_at_the_saddle": "C–H 1.50 Å", "log10_prefactor": 14.2}, {"step": "CHC* → CH* + C*", "times": "1/3", "rev-vdW-DF2": [0.39, 1.17, 1.4, 3.5, 5.0], "r²SCAN+rVV10": [0.43, 1.29, 0.1, 2.4, 4.1], "optB88-vdW": [0.35, 1.18, 1.3, 3.4, 4.9], "RPBE": [0.49, 1.25, 0.6, 2.8, 4.4], "bonds_at_the_saddle": "C–C 2.00 Å", "log10_prefactor": 13.8}, {"step": "CHC* → C2* + H*", "times": "2/3", "rev-vdW-DF2": [0.69, 1.63, -2.4, 0.4, 2.3], "r²SCAN+rVV10": [0.72, 1.78, -3.9, -0.9, 1.2], "optB88-vdW": [0.74, 1.67, -2.8, 0.0, 2.0], "RPBE": [0.78, 1.72, -3.3, -0.4, 1.7], "bonds_at_the_saddle": "C–H 1.58 Å", "log10_prefactor": 14.7}, {"step": "C2* + CH* → CHCC*", "times": "1/3", "rev-vdW-DF2": [-0.43, 0.94, 2.9, 4.6, 5.8], "r²SCAN+rVV10": [-0.39, 1.03, 1.9, 3.8, 5.2], "optB88-vdW": [-0.46, 0.93, 3.0, 4.7, 5.9], "RPBE": [-0.4, 0.99, 2.3, 4.2, 5.5], "bonds_at_the_saddle": "C–C 2.00 Å", "log10_prefactor": 12.9}, {"step": "C2* + C* → CCC*", "times": "1/3", "rev-vdW-DF2": [-0.82, 1.23, -0.3, 1.9, 3.6], "r²SCAN+rVV10": [-0.91, 1.28, -0.8, 1.5, 3.2], "optB88-vdW": [-0.86, 1.22, -0.2, 2.0, 3.6], "RPBE": [-0.85, 1.21, -0.1, 2.1, 3.7], "bonds_at_the_saddle": "C–C 2.49 Å", "log10_prefactor": 12.8}, {"step": "SiH3* → SiH2* + H*", "rev-vdW-DF2": [-0.4, 0.15, 12.4, 12.5, 12.6], "r²SCAN+rVV10": [-0.42, 0.2, 11.9, 12.1, 12.3], "optB88-vdW": [-0.23, 0.34, 10.4, 10.9, 11.2], "RPBE": [-0.38, 0.17, 12.2, 12.3, 12.5], "bonds_at_the_saddle": "Si–H 2.27 Å", "log10_prefactor": 13.9}, {"step": "SiH2* → SiH* + H*", "times": "2", "rev-vdW-DF2": [-0.38, 0.03, 13.0, 13.1, 13.1], "r²SCAN+rVV10": [-0.47, 0.01, 13.0, 13.1, 13.1], "optB88-vdW": [-0.39, 0.04, 13.0, 13.1, 13.1], "RPBE": [-0.31, 0.08, 12.7, 12.8, 12.8], "bonds_at_the_saddle": "Si–H 1.97 Å", "log10_prefactor": 13.3}, {"step": "SiH* → Si* + H*", "times": "2", "rev-vdW-DF2": [0.01, 0.75, 6.1, 7.4, 8.3], "r²SCAN+rVV10": [0.0, 0.91, 4.4, 6.0, 7.1], "optB88-vdW": [-0.05, 0.79, 5.7, 7.1, 8.1], "RPBE": [0.01, 0.77, 5.9, 7.2, 8.2], "bonds_at_the_saddle": "Si–H 1.95 Å", "log10_prefactor": 14.0}, {"step": "CCC* + H* → CHCC*", "times": "1/3", "rev-vdW-DF2": [-0.2, 0.94, 3.6, 5.3, 6.4], "r²SCAN+rVV10": [-0.16, 1.09, 2.0, 3.9, 5.3], "optB88-vdW": [-0.19, 0.99, 3.0, 4.8, 6.1], "RPBE": [-0.27, 0.97, 3.3, 5.0, 6.2], "bonds_at_the_saddle": "C–H 1.72 Å", "log10_prefactor": 13.5}, {"step": "CHCC* + H* → CH2CC*", "times": "5/3", "rev-vdW-DF2": [0.15, 0.98, 2.0, 3.8, 5.1], "r²SCAN+rVV10": [0.19, 1.12, 0.5, 2.5, 4.0], "optB88-vdW": [0.2, 1.08, 1.0, 3.0, 4.3], "RPBE": [0.13, 0.99, 1.9, 3.7, 5.0], "bonds_at_the_saddle": "C–H 1.66 Å", "log10_prefactor": 12.4}, {"step": "CH2CC* + H* → CH3CC*", "times": "5/3", "rev-vdW-DF2": [-0.23, 0.95, 3.5, 5.3, 6.5], "r²SCAN+rVV10": [-0.21, 1.01, 2.8, 4.7, 6.0], "optB88-vdW": [-0.32, 0.93, 3.7, 5.4, 6.6], "RPBE": [-0.52, 0.84, 4.7, 6.2, 7.3], "bonds_at_the_saddle": "C–H 1.68 Å", "log10_prefactor": 13.6}, {"step": "CH3CC* + H* → CH3CCH*", "times": "5/3", "rev-vdW-DF2": [0.16, 0.0, 2.3, 3.9], "r²SCAN+rVV10": [0.11, 1.43, -1.6, 1.0, 2.8], "optB88-vdW": [0.14, 1.37, -1.0, 1.5, 3.2], "RPBE": [-0.04, 1.33, -0.6, 1.8, 3.5], "bonds_at_the_saddle": "C–H 1.48 Å", "log10_prefactor": 13.5}, {"step": "CH3CCH* → CH3CCH(g)", "times": "5/3", "rev-vdW-DF2": [2.55, 2.55, -8.7, -4.1, -0.9], "r²SCAN+rVV10": [2.81, 2.81, -11.5, -6.5, -2.9], "optB88-vdW": [2.5, 2.5, -8.2, -3.7, -0.6], "RPBE": [1.76, 1.76, -0.3, 2.8, 5.0], "log10_prefactor": 18.3}, {"step": "2 H* → H2*", "times": "5/3", "values": "as above"}, {"step": "H2* → H2(g)", "times": "5/3", "values": "as above"}, {"step": "Nb* → Nb(s)", "reaction_energy_eV": {"rev-vdW-DF2": -0.3, "r²SCAN+rVV10": 0.05, "optB88-vdW": -0.34, "RPBE": -0.16}}, {"step": "1/2 Nb(s) + Si* → 1/2 NbSi2(s)", "times": "2", "reaction_energy_eV": {"rev-vdW-DF2": -0.68, "r²SCAN+rVV10": -0.78, "optB88-vdW": -0.56, "RPBE": -0.66}}]}]}, "competing_reactions": {"fastest_steps_of_each_reactant_and_ligand": {"NbCp(CO)4*": [{"step": "NbCp(CO)4* → NbCp(CO)3* + CO*", "values": "as above"}, {"step": "NbCp(CO)4* → NbCp(CO)4(g)", "rev-vdW-DF2": [1.59, 1.59, 3.0, 5.9, 7.9], "r²SCAN+rVV10": [1.74, 1.74, 1.4, 4.6, 6.8], "optB88-vdW": [1.5, 1.5, 4.0, 6.7, 8.6], "RPBE": [-0.58, 0.0, 13.0, 13.1, 13.1], "log10_prefactor": 19.9}, {"step": "NbCp(CO)4* → Nb(cyclo[CCHCHCHCH])(CO)4* + H*", "note": "Its top isn't a converged saddle, but is held where a learned potential's was.", "rev-vdW-DF2": [-0.29, 0.8, 4.7, 5.9, 6.7], "r²SCAN+rVV10": [-0.35, 0.93, 3.4, 4.8, 5.8], "optB88-vdW": [-0.32, 0.9, 3.6, 5.0, 6.0], "RPBE": [0.15, 1.2, 0.5, 2.4, 3.8], "log10_prefactor": 13.0}], "Si2H6*": [{"step": "Si2H6* → SiH3SiH2* + H*", "rev-vdW-DF2": [-1.02, 0.0, 13.0, 13.1, 13.1], "r²SCAN+rVV10": [-1.2, 0.0, 13.0, 13.1, 13.1], "optB88-vdW": [-0.77, 0.01, 13.0, 13.1, 13.1], "RPBE": [-0.79, 0.01, 13.0, 13.1, 13.1], "bonds_at_the_saddle": "Si–H 1.92 Å", "log10_prefactor": 13.1}, {"step": "Si2H6* → 2 SiH3*", "rev-vdW-DF2": [-0.96, 0.22, 10.1, 10.5, 10.8], "r²SCAN+rVV10": [-1.08, 0.22, 10.1, 10.5, 10.8], "optB88-vdW": [-1.01, 0.29, 9.4, 9.9, 10.3], "RPBE": [-0.79, 0.33, 9.0, 9.6, 10.0], "bonds_at_the_saddle": "Si–Si 2.45 Å", "log10_prefactor": 12.5}, {"step": "Si2H6* → Si2H6(g)", "rev-vdW-DF2": [0.98, 0.98, 6.3, 8.1, 9.3], "r²SCAN+rVV10": [1.0, 1.0, 6.1, 7.9, 9.2], "optB88-vdW": [0.82, 0.82, 8.0, 9.5, 10.5], "RPBE": [0.14, 0.14, 13.0, 13.1, 13.1], "log10_prefactor": 16.7}], "(Cp)*": [{"step": "(Cp)* → cyclo[CCHCHCHCH]* + H*", "rev-vdW-DF2": [-0.51, 0.97, 4.5, 6.1, 7.2], "r²SCAN+rVV10": [-0.63, 1.01, 4.1, 5.7, 6.9], "optB88-vdW": [-0.46, 0.99, 4.3, 5.9, 7.1], "RPBE": [-0.25, 0.86, 5.7, 7.1, 8.1], "bonds_at_the_saddle": "C–H 1.53 Å", "log10_prefactor": 14.6}, {"step": "(Cp)* → CHCHCHCHCH*", "rev-vdW-DF2": [-0.32, 1.23, 0.1, 2.3, 3.8], "r²SCAN+rVV10": [-0.26, -0.3, 1.9, 3.5], "optB88-vdW": [-0.27, 1.32, -0.9, 1.5, 3.1], "RPBE": [0.07, 1.54, -3.2, -0.4, 1.5], "bonds_at_the_saddle": "C–C 2.03 Å", "log10_prefactor": 13.1}], "CO*": [{"step": "CO* → CO(g)", "values": "as above"}, {"step": "CO* → C* + O*", "rev-vdW-DF2": [-1.03, 1.04, 1.1, 2.9, 4.2], "r²SCAN+rVV10": [-1.07, 1.14, 0.1, 2.1, 3.5], "optB88-vdW": [-1.15, 1.02, 1.3, 3.1, 4.4], "RPBE": [-0.53, 1.43, -3.0, -0.5, 1.3], "bonds_at_the_saddle": "C–O 1.76 Å", "log10_prefactor": 12.1}]}, "the_precursor_alone": {"about": "One dose and purge of the precursor on the clean face at 400 °C, in rev-vdW-DF2's simulation.", "gases_given_off_less_taken_up_per_nm2": {"CO(g)": 10, "NbCp(CO)4(g)": -2.6, "H2(g)": 1.3}, "left_on_each_nm2": {"Nb(cyclo[CCHCHCHCH])*": 2.6, "Si*": 2.0, "O*": 0.053}, "one_of_its_routes": "NbCp(CO)4(g) → Nb(cyclo[CCHCHCHCH])* + 4 CO(g) + 1/2 H2(g)", "steps": [{"step": "NbCp(CO)4(g) → NbCp(CO)4*", "values": "as above"}, {"step": "NbCp(CO)4* → NbCp(CO)3* + CO*", "values": "as above"}, {"step": "NbCp(CO)3* → NbCp(CO)2* + CO*", "values": "as above"}, {"step": "NbCp(CO)2* → NbCp(CO)* + CO*", "values": "as above"}, {"step": "NbCp(CO)* → Nb(Cp)* + CO*", "values": "as above"}, {"step": "Nb(Cp)* → Nb(cyclo[CCHCHCHCH])* + H*", "values": "as above"}, {"step": "CO* → CO(g)", "times": "4", "values": "as above"}, {"step": "2 H* → H2*", "times": "1/2", "values": "as above"}, {"step": "H2* → H2(g)", "times": "1/2", "values": "as above"}]}, "by_thermodynamics": {"about": "Each reactant's most favourable overall reaction by itself or with the film, whatever its rate, among the calculated solids and this network's gases, by rev-vdW-DF2's free energy at 300 °C.", "NbCp(CO)4": {"reaction": "10/3 NbSi2(s) + NbCp(CO)4(g) → 2 SiO2(s) + 13/3 NbC(s) + 14/3 SiC(s) + 5/2 H2(g)", "electronic energy, and free energy at 200, 300 and 400 °C with each gas at 1 bar, in eV": {"rev-vdW-DF2": [-14.26, -14.57, -14.5, -14.44], "r²SCAN+rVV10": [-15.83, -16.14, -16.07, -16.01], "optB88-vdW": [-15.47, -15.78, -15.72, -15.66], "RPBE": [-9.49, -9.8, -9.73, -9.67]}, "agreement": "The functionals agree on the sign at 300 °C, where they differ by up to 6.34 eV, or 45% of its mean size."}, "Si2H6": {"reaction": "Si2H6(g) → 2 Si(s) + 3 H2(g)", "electronic energy, and free energy at 200, 300 and 400 °C with each gas at 1 bar, in eV": {"rev-vdW-DF2": [-0.58, -1.56, -1.74, -1.92], "r²SCAN+rVV10": [-0.48, -1.46, -1.64, -1.82], "optB88-vdW": [-0.52, -1.49, -1.67, -1.86], "RPBE": [-0.12, -1.1, -1.28, -1.46]}, "agreement": "The functionals agree on the sign at 300 °C, where they differ by up to 0.46 eV, or 29% of its mean size."}}, "decomposition_in_the_gas": {"method": "Single points in Gaussian bases in our DFT code, on PBE0-D3(BJ) structures, for the single steps that a search with the learned potential OrbMol-v2 found likeliest. Saddles have transition-state theory's rates, and bonds that break without one a ceiling, from rejoining at every collision. The rates are for 10 Pa of the vapour in 100 Pa of N2, and are forward ones alone, so less is lost where the products rejoin. Surfaces, chains and routes of several steps aren't counted, and can be far faster. Against 5 measured rates of silanes' and aluminium alkyls' eliminations at high pressure, the rates were off by a mean factor of 18.1 in ωB97M-V, 19.8 in PBE0-D3(BJ) and 86.0 in r²SCAN-D4. As free-energy barriers, in ωB97M-V, 8 differences between them of over 0.2 eV (0.68 on average) were 29% off, and 100% had the right sign. So ωB97M-V missed our pass mark (tenfold, with differences under 50% off and 85% right in sign). No transition metal's rate was checked, nor the slowing at low pressure. These rates aren't in the simulation.", "NbCp(CO)4": {"fastest_at_400_°C": "NbCp(CO)4 → NbCp(CO)3 + CO", "doubts": ["Some of these results are doubtful; see the notes after them."], "log10 of a ceiling on the calculated channels' forward rate per second at 200, 300 and 400 °C": {"ωB97M-V": [1.4, 4.4, 5.9], "PBE0-D3(BJ)": [-3.1, 0.7, 3.5], "r²SCAN-D4": [-4.2, -0.1, 2.7], "ωB97M(2)": [-2.1, 1.6, 4.2], "CCSD(T)": [-1.4, 2.2, 4.6]}, "notes_on_the_results": {"doubts": ["The fastest channel, NbCp(CO)4 → NbCp(CO)3 + CO, needs a change of spin, so its real rate may be lower by many powers of ten.", "ωB97M-V's energy of NbCp(CO)4 → NbCp(CO)3 + CO is 26 kJ/mol below CCSD(T)'s 198 (both electronic), so the main value is unsure."]}}, "Si2H6": {"fastest_at_400_°C": "Si2H6 → SiH4 + SiH2", "doubts": ["Some of these results are doubtful; see the notes after them."], "log10 of the calculated channels' forward rate per second at 200, 300 and 400 °C": {"ωB97M-V": [-7.6, -3.8, -1.2], "PBE0-D3(BJ)": [-9.8, -5.4, -2.5], "r²SCAN-D4": [-9.9, -5.5, -2.6], "ωB97M(2)": [-8.0, -4.1, -1.5], "CCSD(T)": [-8.0, -4.1, -1.5]}, "notes_on_the_results": {"doubts": ["This molecule is one of the check's. At 327 °C and high pressure, ωB97M-V's rate for single molecules is 25 times too fast."]}}}}, "simulated_growth": {"about": "Simulated every 25 °C. Growth is the metal's atoms a nm² in the last cycle, and counts from 0.15. It's unlimited, as in chemical vapour deposition, if it's over 30 or if a dose of the precursor by itself still deposits over a quarter as much after 200 to 1,900 s of it, on the shared steps, which lack any traps or routes that this cycle's add. That deposit may then still be changing, by tenfold or more. What one reactant deposits otherwise is named at about that share, and etching is a net loss of the metal. Such rates assume an endless supply of gas. Self-limited growth needn't be saturated, since the cycle may clear the residues that stop a reactant by itself. A window is where growth is self-limited, the metal's share of the deposit is within 9 at.% of the film's, the precursor doesn't go on depositing with its residues, and no foreign solid is named. One is named only if it's favoured at the end of every dose (in unlimited growth, of the precursor's), among the elements and the incomplete set of compounds, nearly all binary, that were calculated. The face also has to hold over one atom a nm² of each of its foreign elements, even if only in whole ligands, so a solid may be favoured within a window too. Of several, the one that gains most for each of its atoms is named, though another may be more stable. All four functionals put every checked deposition from a halide, a carbonyl or RuO4 too far uphill, by about half of its enthalpy's mean size, so a lack of growth, or etching, may be false even where they agree.", "doubt": "The precursor's carbon has no sink in the model's main runs, so any that stays shuts the face, and limits the growth by assumption. A lack of deposition by the precursor alone, or a window's upper end, is therefore no sign that it's stable. In the other limit, if its carbon can also become graphite with no barrier, which may be too easy, the precursor alone first goes on depositing at 650 °C in rev-vdW-DF2. Only bare C atoms and chains become graphite, so any other fragments can jam the face, and delay that by over 100 K. Near or below the simulated amounts of Nb(Cp)* and Si*, DFT's layers rebuild the face or react, so their saturation is unsure, and a real face may go on reacting.", "rev-vdW-DF2": {"outcomes": {"50 to 650 °C": "no growth of NbSi2, with solid SiC favoured"}, "°C": [100, 150, 200, 250, 300, 350, 400], "Nb in a cycle": [0, 0, 0, 0, 0, 0, 0], "Si in a cycle": [0, 0, 0, 0, 0, 0, 0], "Nb from the precursor alone, with no sink for its carbon": [0, 0, 0, 0, 0, 0, 0], "Nb from the precursor alone, if its residues can form solids, and its carbon graphite, with no barrier": [0, 0, 0, 0, 0, 0, 0], "still_changing_in_the_last_cycle": "575 to 600 °C", "C left in broken ligands by its first dose": [0, 0.0062, 0.33, 5.2, 12, 13, 13], "at_400_°C_where_the_cycles_give_no_growth": {"left_on_each_nm2": {"Si*": 16, "Nb(cyclo[CCHCHCHCH])*": 2.7, "O*": 0.053}, "most_limiting_step": "The face is still slowly filling with C, of which the doses remove less than they bring."}}, "r²SCAN+rVV10": {"outcomes": {"50 °C": "no growth of NbSi2, with solid C favoured", "75 to 650 °C": "no growth of NbSi2, with solid SiC favoured"}, "°C": [100, 150, 200, 250, 300, 350, 400], "Nb in a cycle": [0, 0, 0, 0, 0, 0, 0], "Si in a cycle": [0, 0, 0, 0, 0, 0, 0], "Nb from the precursor alone, with no sink for its carbon": [0, 0, 0, 0, 0, 0, 0], "Nb from the precursor alone, if its residues can form solids, and its carbon graphite, with no barrier": [0, 0, 0, 0, 0, 0, 0], "still_changing_in_the_last_cycle": "600 to 625 °C", "C left in broken ligands by its first dose": [0, 0, 0.016, 0.53, 6.1, 12, 13], "at_400_°C_where_the_cycles_give_no_growth": {"left_on_each_nm2": {"Si*": 16, "Nb(cyclo[CCHCHCHCH])*": 2.6}, "most_limiting_step": "The face is still slowly filling with C, of which the doses remove less than they bring."}}, "optB88-vdW": {"outcomes": {"50 to 650 °C": "no growth of NbSi2, with solid SiC favoured"}, "°C": [100, 150, 200, 250, 300, 350, 400], "Nb in a cycle": [0, 0, 0, 0, 0, 0, 0], "Si in a cycle": [0, 0, 0, 0, 0, 0, 0], "Nb from the precursor alone, with no sink for its carbon": [0, 0, 0, 0, 0, 0, 0], "Nb from the precursor alone, if its residues can form solids, and its carbon graphite, with no barrier": [0, 0, 0, 0, 0, 0, 0], "still_changing_in_the_last_cycle": "550 to 575 °C", "C left in broken ligands by its first dose": [0, 0, 0.02, 0.65, 7.2, 13, 13], "at_400_°C_where_the_cycles_give_no_growth": {"left_on_each_nm2": {"Si*": 14, "Nb(cyclo[CCHCHCHCH])*": 2.6, "O*": 0.066}, "most_limiting_step": "The face is still slowly filling with C, of which the doses remove less than they bring."}}, "RPBE": {"outcomes": {"50 to 650 °C": "no growth of NbSi2"}, "°C": [100, 150, 200, 250, 300, 350, 400], "Nb in a cycle": [0, 0, 0, 0, 0, 0, 0], "Si in a cycle": [0, 0, 0, 0, 0, 0, 0], "Nb from the precursor alone, with no sink for its carbon": [0, 0, 0, 0, 0, 0, 0], "Nb from the precursor alone, if its residues can form solids, and its carbon graphite, with no barrier": [0, 0, 0, 0, 0, 0, 0], "C left in broken ligands by its first dose": [0, 0, 0, 0, 0, 0, 0], "at_400_°C_where_the_cycles_give_no_growth": {"left_on_each_nm2": {"Si*": 14}}}, "rev-vdW-DF2, if every adsorbate crowds every other": {"50 °C": "no growth of NbSi2, with solid C favoured", "75 to 650 °C": "no growth of NbSi2, with solid SiC favoured"}}, "one_simulated_cycle": {"about": "Cycle 100 of rev-vdW-DF2's simulation at 400 °C, on each nm². Only the largest amounts are given.", "doses": [{"dose": "NbCp(CO)4", "gases_given_off_less_taken_up": {}, "left_after_its_purge": {"Si*": 16, "Nb(cyclo[CCHCHCHCH])*": 2.7, "O*": 0.053}, "change_in_solids": {}}, {"dose": "Si2H6", "gases_given_off_less_taken_up": {}, "left_after_its_purge": {"Si*": 16, "Nb(cyclo[CCHCHCHCH])*": 2.7, "O*": 0.053}, "change_in_solids": {}}]}, "simulated_window_up_to_400_°C": {"rev-vdW-DF2": "none", "r²SCAN+rVV10": "none", "optB88-vdW": "none", "RPBE": "none", "agreement": "No functional has one.", "rev-vdW-DF2, if every adsorbate crowds every other": "none"}}